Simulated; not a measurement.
{"formula": "V4Al5", "space_group": "I4/mmm", "property": "orbital make-up of the electronic states", "method": {"name": "r²SCAN, with Löwdin's projections of the states", "program": "our DFT code", "known_error": "In our tests on 61 crystals, our DFT code and VASP agreed within 0.05 eV on a centre and 1 point on a share nine times in ten, but another choice of orbitals often changes a share by 10 to 60% of itself, and typically moves a centre by 0.1 eV, or by 0.3 for an early metal's d and 0.7 for a metal's p."}, "notes": ["Our DFT code projects the states on free atoms' orbitals, made orthogonal by Löwdin's method, and our own script averages over energy, so counts and shares are approximate.", "A shell's centre is the mean energy of the middle 80% of its filled states, over all its element's atoms, and its marks are the means around their 10% and 90% points. Its count includes its share of the bonds, so a formally empty shell has one too.", "Energies are from the Fermi level, and states are counted down to −17 eV. A shell may have gaps between its marks, so its centre is a mean and needn't be a level. Weight in a distant band can pull a mark far out, and the centre too.", "Densities of states are of both spins, and are converged to about 5%, except beside narrow peaks and in dips. Those at the Fermi level are averaged over about 0.1 eV, so beside a steep edge they take in its tail.", "The rest of the states lies in shells that aren't named, such as most elements' outer s, or in no orbital, as between the atoms. Most metals' empty p shells aren't projected on, so their neighbours' counts and shares take in part of that weight.", "The remaining notes are on the crystal's structure and ground state.", "r²SCAN's large moments on V made several metals' volumes over 5% too large in our tests."], "caution": "The crystal's structure or ground state is in some doubt; see the notes after the results.", "values": {"filled_shells": {"V 3d": {"electrons_per_atom": 4.0, "centre_eV": -1.91, "lower_mark_eV": -3.8, "upper_mark_eV": -0.7}, "Al 3p": {"electrons_per_atom": 2.3, "centre_eV": -4.14, "lower_mark_eV": -8.2, "upper_mark_eV": -1.3}}, "states_at_the_fermi_level_per_eV_per_atom": 0.42, "mean_states_per_eV_per_atom_in_ranges_from_the_fermi_level": {"−1.5 to 0 eV": 0.57, "−0.3 to 0 eV": 0.33, "0 to 0.3 eV": 0.55, "0 to 1.5 eV": 0.94}, "shares_at_the_fermi_level_percent": {"V 3d": 68, "Al 3p": 23, "the rest": 9}, "states_at_the_fermi_level_per_eV_per_atom_of_its_element": {"V 3d": 0.65, "Al 3p": 0.18}}, "structure": {"cell": {"a": 8.567, "c": 3.613}, "sites": [["V", "8i", 0.3253, 0, 0], ["Al", "2a", 0, 0, 0], ["Al", "8h", 0.331, 0.331, 0]], "relaxed_in": "r²SCAN", "starting_structure": "a calculated one from the Alexandria database"}, "ground_state": {"method": "r²SCAN", "program": "our DFT code", "energy_above_hull_meV_per_atom": 112, "magnetic_order": "antiferromagnetic"}, "notes_on_the_results": {"notes": ["Within 1.5 eV of the Fermi level the density of states, per eV and atom and averaged over about 0.1 eV, is highest (1.28) at +1.05 eV. It stays above half of that from +0.28 to +1.43 eV. Within 1.5 eV of the Fermi level it is lowest (0.30) at −0.20 eV.", "The remaining notes are on the crystal's structure and ground state.", "Another structure of this formula, one from Alexandria in space group C2/m, lies 43 meV per atom below the crystal.", "Only some starts reach its moments, and DFT often gives such a metal moments that the real one lacks, so this one's may not be real.", "Against the structure on which the magnetic orders were first compared, the lowest one's relaxation strains the crystal by up to 1.4% and shifts atoms by up to 0.06 Å."]}, "run_times": {"this_property": ["Our DFT code, r²SCAN single point with density of states (9 atoms, 11×11×11 k-mesh, 20×20×20 k-mesh for the density of states, spin-polarised): 2.0 min on 16 vCPUs (Intel Xeon)."]}}